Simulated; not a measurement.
{"formula": "AgScHfS4", "space_group": "Imma", "property": "Bader charges", "method": {"name": "r²SCAN, with Bader's analysis of the density", "program": "our DFT code", "known_error": "In our tests on over 100 crystals, our DFT code's and VASP's mean charges of an element differed by 0.01 e in the median, and by about 0.3 e at most, in perchlorates, where our DFT code's match a calculation with all the electrons."}, "notes": ["A Bader charge is not an oxidation state: in a salt it's usually smaller, and in an alloy it also counts how the atoms share the space.", "Our own script averages the atoms' charges, and gives any maximum of the density on a bond between two like atoms of a non-metal or metalloid to those atoms.", "The values leave out spin–orbit coupling.", "The remaining notes are on the crystal's structure and ground state.", "r²SCAN puts Cu's and Ag's filled d levels too high, so such a compound's gap is typically 0.6 to 1.1 eV too narrow, and can close."], "values": {"mean_charges_e": {"Ag": 0.5, "Sc": 1.88, "Hf": 2.27, "S": -1.16}, "mean_basin_volumes_Å3": {"Ag": 21.9, "Sc": 10.2, "Hf": 12.3, "S": 27.2}}, "structure": {"cell": {"a": 7.532, "b": 7.59, "c": 10.718}, "sites": [["Ag", "4e", 0, 0.25, 0.6216], ["Sc", "4a", 0, 0, 0], ["Hf", "4c", 0.25, 0.25, 0.25], ["S", "8h", 0, 0.021, 0.2432], ["S", "8i", 0.2313, 0.25, 0.0139]], "relaxed_in": "r²SCAN", "starting_structure": "a calculated one from the Alexandria database"}, "ground_state": {"method": "r²SCAN", "program": "our DFT code", "energy_above_hull_meV_per_atom": 0, "magnetic_order": "none"}, "run_times": {"this_property": ["Our DFT code, r²SCAN single point with Bader charges (14 atoms, 5×5×5 k-mesh): 24 s on 4 vCPUs (AMD EPYC)."]}}